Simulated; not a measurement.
{"formula": "CsHoHgTe3", "space_group": "Cmcm", "property": "refractive index and optical absorption", "method": {"name": "r²SCAN+rVV10 by independent particles, moved to HSE06's gap, without excitons, local fields, phonons or spin–orbit coupling", "program": "our DFT code", "known_error": "We have no test with 4f electrons held in the core, and in our tests on 54 other crystals with direct gaps over 1.2 eV, it missed the refractive index measured below the gap by 3% on average."}, "notes": ["If p, d or f levels of Hg and Te form a band edge, spin–orbit coupling mixes them, which can brighten a weak or forbidden transition, though not one that parity forbids, and can shrink the spread between polarisations. The 4f electrons of Ho are held in the core, so every transition from or to them is missing, and the real crystal can absorb light below these onsets.", "The onsets share the error of HSE06's gap. In our tests on six semiconductors with 4f electrons in the core, HSE06's gap was narrower than the measured one, mostly an edge of absorption, by 0.35 eV on average and by up to 0.6.", "The remaining notes are on the crystal's structure and ground state.", "Ho is calculated as trivalent, with its 4f electrons held in the core, so their moment and levels are left out. Its PAW file is pslibrary's, regenerated with an added f projector that was set by agreement with VASP.", "The gap in r²SCAN+rVV10 is typically 20 to 30% too narrow, by our tests.", "With spin–orbit coupling a gap in r²SCAN+rVV10 is usually too narrow, so it needn't be nearer the real one than the gap without.", "The ground state's values with spin–orbit coupling are our DFT code's without it, plus the changes that VASP finds in r²SCAN, since our DFT code can't add it with our PAW files that hold 4f electrons in the core."], "caution": "Some of these results are doubtful; see the notes after them.", "values": {"refractive_index_at_long_wavelengths": 2.68, "electronic_permittivity": 7.19, "refractive_index_at_589_nm": 3.06, "refractive_index_at_589_nm_by_polarisation": {"along a": 3.08, "along b": 2.86, "along c": 3.24}, "birefringence_at_long_wavelengths": 0.274, "birefringence_at_589_nm": 0.375, "abbe_number": null, "onset_of_direct_absorption_at_1_per_μm_eV": 1.86, "onset_above_band_gap_eV": 0.16, "onset_of_direct_absorption_at_10_per_μm_eV": 2.9, "direct_absorption_at_589_nm_per_μm": 2.6, "efficiency_of_an_ideal_solar_cell_0.5_μm_thick_by_direct_absorption_percent": 24.3}, "structure": {"cell": {"a": 4.458, "b": 16.711, "c": 11.695}, "sites": [["Cs", "4c", 0, 0.2494, 0.25], ["Ho", "4a", 0, 0, 0], ["Hg", "4c", 0, 0.5457, 0.25], ["Te", "4c", 0, 0.9359, 0.25], ["Te", "8f", 0, 0.3746, 0.5413]], "relaxed_in": "r²SCAN+rVV10", "starting_structure": "a calculated one from the Alexandria database"}, "ground_state": {"method": "r²SCAN+rVV10", "program": "our DFT code", "energy_above_hull_meV_per_atom": 0, "magnetic_order_without_4f_moments": "none"}, "notes_on_the_results": {"notes": ["Every transition is moved up by 0.41 eV, which makes the least direct gap 1.70 eV, as in HSE06. That is also its band gap.", "The transition across r²SCAN+rVV10's least direct gap, at Γ, is weak: its Kane energy 2|p|²/m is 0.95 eV, as a mean over polarisations (2.9 along a, 0.00 along b and 0.00 along c). The first transition at that point whose mean Kane energy is 1 eV or more lies 0.17 eV higher.", "Some polarisation reaches 1 per μm at 1.73 eV, and at 2.14 eV all of them do, a spread of 0.41 eV. By axis, it is first reached at 1.73 eV along a, 2.14 eV along b and 1.89 eV along c.", "Up to 9 eV, the mean ε₂, smoothed by 0.1 eV, has peaks of 11 at 3.7 eV, 8.6 at 5.0 eV and 8.3 at 6.2 eV.", "Light of 589 nm lies above the direct gap, so the index there is the real part of a complex one, which we haven't tested and which can change fast with the wavelength. The mean index rises by 0.1596 from 656 to 486 nm, for an Abbe number of 12.9, which doesn't count, since the crystal absorbs at or near those wavelengths.", "Sunlight (AM1.5G) offers 22.5 mA/cm² above the band gap of 1.70 eV, of which a film 500 nm thick on a mirror, with no reflection at its front, absorbs 18.9. With only the radiative loss of a perfect absorber with that gap, a film's efficiency would be 24.3%.", "Spin–orbit coupling, which is left out, narrows the least direct gap by an estimated 0.23 eV, and may move the onsets by as much. The absorption at 589 nm could then be much stronger.", "The remaining notes are on the crystal's structure and ground state.", "The ground state's band edges weren't searched for again with spin–orbit coupling, so its gap with that may be too wide."]}, "run_times": {"this_property": ["Our DFT code, HSE06 single point with band energies (12 atoms, 48 k-points, bands at 1 k-point): 2.1 min on 32 vCPUs (Intel Xeon).", "Our DFT code, r²SCAN+rVV10 single point with independent-particle optics (12 atoms, 40 k-points, 20-point k-mesh for the optics, 172 bands, k·p interpolation between the k-points): 3.8 min on 4 vCPUs (Intel Xeon).", "Our DFT code, r²SCAN+rVV10 single point with independent-particle optics (12 atoms, 40 k-points, 1 k-point for the optics, 31 empty bands): 65 s on 4 vCPUs (Intel Xeon).", "Together these used 86 vCPU-minutes."]}}